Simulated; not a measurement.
{"formula": "SrRu2O8", "space_group": "R-3", "property": "band gap", "method": {"name": "HSE06, without phonons or spin–orbit coupling", "program": "dft", "known_error": "In our one test on a magnet of a 4d or 5d metal HSE06's gap was about 2 eV wider than the measured one, and in 44 magnetic insulators of 3d metals it missed by 0.7 eV on average."}, "notes": ["An atomic sphere holds only a third to three quarters of a 4d or 5d ion's spin.", "Coordinates of k are in the reciprocal axes of the conventional cell.", "The remaining notes are on the crystal's structure and ground state.", "Without a U, r²SCAN can turn an insulating oxide or halide with moments into a metal.", "r²SCAN can give a metal moments that are too large, or that the real one lacks, and can choose the wrong order."], "caution": "Some of these results are doubtful; see the notes after them.", "values": {"band_gap_eV": 1.38, "gap_type": "direct", "valence_top_at": "zone-boundary point k = (0, 0.5, 1)", "conduction_bottom_at": "zone-boundary point k = (0, 0.5, 1)", "least_direct_gap_eV": 1.38, "sizes_of_the_largest_moments_within_atomic_spheres_μB": {"Ru": 0.39}}, "structure": {"cell": {"a": 6.955, "c": 12.511}, "sites": [["Sr", "3a", 0, 0, 0], ["Ru", "6c", 0, 0, 0.3394], ["O", "6c", 0, 0, 0.202], ["O", "18f", 0.0586, 0.2556, 0.6119]], "relaxed_in": "r²SCAN", "starting_structure": "a calculated one from the Alexandria database"}, "ground_state": {"method": "r²SCAN", "program": "dft", "energy_above_hull_meV_per_atom": 84, "band_gap_eV": 0.0, "magnetic_order": "ferromagnetic"}, "notes_on_the_results": {"notes": ["Both edges belong to the majority spin.", "HSE06's state is the lower of two that were found with the d or f orbitals filled differently, by 3 meV per atom.", "HSE06 can hold up moments and open a false gap in a compound of a 4d or 5d metal that is really a metal, as many ruthenates and molybdates are.", "The structure was relaxed as a metal's, since r²SCAN leaves it no gap.", "The remaining notes are on the crystal's structure and ground state.", "The crystal's relaxation began in space group C2/c with 22 atoms in the primitive cell, and ended within 0.03 Å of the higher symmetry of space group R-3.", "The ground state leaves out spin–orbit coupling, which is strong on Ru, and can change or remove the moments, and with them the order and any gap."]}, "run_times": {"this_property": ["HSE06 single point with band energies (11 atoms, 96 k-points, bands at 12 k-points, spin-polarised): 2.1 min on 16 vCPUs (AMD EPYC).", "PBEsol+U single point, 4 runs (11 atoms, 3×3×3 k-mesh, spin-polarised): 5 to 15 s each on 4 vCPUs (AMD EPYC), summing to 44 s.", "PBEsol+U search for the lowest filling of the orbitals (11 atoms, 3×3×3 k-mesh, spin-polarised, light settings): 2.5 min on 4 vCPUs (AMD EPYC).", "HSE06 single point with band energies, 2 runs (11 atoms, 96 k-points, spin-polarised): 11 min (bands at 12 k-points) and 12 min (bands at 8 k-points) on 16 vCPUs (AMD EPYC).", "Together these used 7.0 vCPU-hours."]}}